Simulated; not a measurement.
{"formula": "Na3U4O12", "space_group": "R-3", "property": "Bader charges", "method": {"name": "r²SCAN+U (U = 1 eV on uranium), with Bader's analysis of the density", "program": "our DFT code", "known_error": "In our tests on over 100 crystals, our DFT code's and VASP's mean charges of an element differed by 0.01 e in the median, and by about 0.3 e at most, in perchlorates, where our DFT code's match a calculation with all the electrons."}, "notes": ["Sites are numbered by element in the order of the structure's list, and are given only where an element's atoms differ by 0.05 e or more.", "A Bader charge is not an oxidation state: in a salt it's usually smaller, and in an alloy it also counts how the atoms share the space.", "Our own script averages the atoms' charges, and gives any maximum of the density on a bond between two like atoms of a non-metal or metalloid to those atoms.", "The values leave out spin–orbit coupling.", "The remaining notes are on the crystal's structure and ground state.", "The ground state's moments on uranium are the spins alone, without the orbital moments that spin–orbit coupling brings. The real moments on uranium, and their order, may be quite different, or they may vanish.", "In our tests on UO₂, CeO₂ and CeF₃, the gap in r²SCAN+U was about 1 to 3 eV too narrow (against the measured gaps in Chen and Kaltsoyannis, J. Phys. Chem. C 126, 11426, 2022; Lukens et al., Chemical Science, 2023; and Itoh et al., Journal of Luminescence, 2009).", "With spin–orbit coupling a gap in r²SCAN+U is usually too narrow, so it needn't be nearer the real one than the gap without.", "r²SCAN+U can choose the wrong magnetic order, or give one to a crystal that really has none.", "With a U, an order of the f orbitals can distort a crystal far more than it really does."], "caution": "The crystal's structure or ground state is in some doubt; see the notes after the results.", "structure": {"cell": {"a": 11.681, "c": 7.191}, "sites": [["Na", "9d", 0.5, 0, 0.5], ["U", "3a", 0, 0, 0], ["U", "9e", 0.5, 0, 0], ["O", "18f", 0.0306, 0.2682, 0.5598], ["O", "18f", 0.0354, 0.1629, 0.1604]], "relaxed_in": "r²SCAN+U (U = 1 eV on uranium)", "starting_structure": "a calculated one from the Alexandria database"}, "values": {"mean_charges_e": {"Na": 0.89, "U": 2.92, "O": -1.19}, "charges_of_unlike_sites_e": {"U1": 3.05, "U2": 2.87}, "mean_basin_volumes_Å3": {"Na": 8.6, "U": 15.4, "O": 15.9}}, "ground_state": {"method": "r²SCAN+U", "program": "our DFT code", "energy_above_hull_meV_per_atom": 11, "magnetic_order": "antiferromagnetic"}, "notes_on_the_results": {"notes": ["The remaining notes are on the crystal's structure and ground state.", "The crystal's relaxation began in space group Im-3 with 19 atoms in the primitive cell, and didn't keep that symmetry.", "The ground state's band edges weren't searched for again with spin–orbit coupling, so its gap with that may be too wide."]}, "run_times": {"this_property": ["Our DFT code, r²SCAN+U single point with Bader charges (38 atoms, 90 k-points, spin-polarised): 4.0 min on 16 vCPUs (AMD EPYC)."]}}